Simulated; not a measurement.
{"formula": "NbFe4Ir", "space_group": "F-43m", "property": "Mössbauer parameters", "of": {"nucleus": "193Ir"}, "method": {"name": "r²SCAN", "program": "dft", "known_error": "In our tests its isomer shifts missed 7 measured ones by 0.12 mm/s on average, of a range of 2.5, but none was in an alloy."}, "notes": ["The parameters are for atoms at rest. They are calculated with harder PAW data than usual. Velocities are for the γ ray of 73 keV.", "The hyperfine field rests on the calculated magnetic order, leaves out its orbital and dipolar parts, which can be as large, and isn't given as a value. It has hardly been tested at this nucleus, and may be several times off.", "The isomer shift is against Ir metal, from the density at the nucleus by a straight line that is fitted to the measured shifts of 7 sites. So few sites make the known error itself unsure, and five of them are complex ions, which we calculated in salts of our own choice.", "The line was fitted to shifts from −2.26 to +0.26 mm/s, so one outside that range may be further off.", "The values leave out spin–orbit coupling.", "The remaining notes are on the crystal's structure and ground state.", "r²SCAN puts the magnetic metals Cr, Fe and Co too low in energy beside many of their compounds, so one that has been made can seem unstable, most of all where that element is among its competing phases.", "r²SCAN can give a metal moments that are too large, or that the real one lacks, and can choose the wrong order."], "structure": {"cell": {"a": 6.784}, "sites": [["Nb", "4a", 0, 0, 0], ["Fe", "16e", 0.6248, 0.6248, 0.6248], ["Ir", "4c", 0.25, 0.25, 0.25]], "relaxed_in": "r²SCAN", "starting_structure": "a calculated one from the Alexandria database"}, "values": {"sites": {"Ir": {"isomer_shift_mm_per_s": 0.32, "quadrupole_splitting_mm_per_s": 0, "contact_hyperfine_field_T": null}}}, "ground_state": {"method": "r²SCAN", "program": "dft", "energy_above_hull_meV_per_atom": 67, "magnetic_order": "ferrimagnetic"}, "notes_on_the_results": {"notes": ["At Ir the calculation gives a contact hyperfine field of −20.0 T, counted as positive along the crystal's net spin moment.", "By Löwdin's projections, Ir's d orbitals hold 8.01 electrons. These counts move charge from anions to cations, so they compare only between sites with like neighbours, and to about 0.03 electron."]}, "run_times": {"this_property": ["r²SCAN single point with electric field gradients (6 atoms, 17×17×17 k-mesh, spin-polarised, 800 eV cutoff): 69 s on 16 vCPUs (AMD EPYC).", "r²SCAN single point with electric field gradients (6 atoms, 13×13×13 k-mesh, spin-polarised, 800 eV cutoff): 2.3 min on 4 vCPUs (AMD EPYC).", "r²SCAN single point (6 atoms, 11×11×11 k-mesh, spin-polarised): 47 s on 4 vCPUs (AMD EPYC).", "Together these used 31 vCPU-minutes."]}}